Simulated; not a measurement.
{"formula": "Sc4RhAg", "space_group": "F-43m", "property": "orbital make-up of the electronic states", "method": {"name": "r²SCAN, with Löwdin's projections of the states", "program": "our DFT code", "known_error": "In our tests on 61 crystals, our DFT code and VASP agreed within 0.05 eV on a centre and 1 point on a share nine times in ten, but another choice of orbitals often changes a share by 10 to 60% of itself, and typically moves a centre by 0.1 eV, or by 0.3 for an early metal's d and 0.7 for a metal's p."}, "notes": ["Our DFT code projects the states on free atoms' orbitals, made orthogonal by Löwdin's method, and our own script averages over energy, so counts and shares are approximate.", "A shell's centre is the mean energy of the middle 80% of its filled states, over all its element's atoms, and its marks are the means around their 10% and 90% points. Its count includes its share of the bonds, so a formally empty shell has one too.", "Energies are from the Fermi level, and states are counted down to −12 eV, or −17 for Sc 3d. A shell may have gaps between its marks, so its centre is a mean and needn't be a level. Weight in a distant band can pull a mark far out, and the centre too.", "Densities of states are of both spins, and are converged to about 5%, except beside narrow peaks and in dips. Those at the Fermi level are averaged over about 0.1 eV, so beside a steep edge they take in its tail.", "The rest of the states lies in shells that aren't named, such as most elements' outer s, or in no orbital, as between the atoms. Most metals' empty p shells aren't projected on, so their neighbours' counts and shares take in part of that weight.", "The d shell of Sc is wide enough to take in part of the neighbours' states, so its weight in the filled states and at the Fermi level can be too high."], "values": {"filled_shells": {"Sc 3d": {"electrons_per_atom": 1.8, "centre_eV": -1.41, "lower_mark_eV": -3.6, "upper_mark_eV": -0.1}, "Rh 4d": {"electrons_per_atom": 8.5, "centre_eV": -2.87, "lower_mark_eV": -3.5, "upper_mark_eV": -1.9}, "Ag 4d": {"electrons_per_atom": 9.7, "centre_eV": -5.25, "lower_mark_eV": -5.8, "upper_mark_eV": -4.6}}, "states_at_the_fermi_level_per_eV_per_atom": 0.87, "mean_states_per_eV_per_atom_in_ranges_from_the_fermi_level": {"−1.5 to 0 eV": 0.74, "−0.3 to 0 eV": 1.14, "0 to 0.3 eV": 0.78, "0 to 1.5 eV": 1.06}, "shares_at_the_fermi_level_percent": {"Sc 3d": 76, "Rh 4d": 4, "Ag 4d": 1, "the rest": 19}, "states_at_the_fermi_level_per_eV_per_atom_of_its_element": {"Sc 3d": 0.99, "Rh 4d": 0.19, "Ag 4d": 0.04}}, "structure": {"cell": {"a": 12.554}, "sites": [["Sc", "16e", 0.1084, 0.1084, 0.1084], ["Sc", "24f", 0.3147, 0, 0], ["Sc", "24g", 0.5643, 0.25, 0.25], ["Rh", "16e", 0.8971, 0.8971, 0.8971], ["Ag", "16e", 0.3332, 0.3332, 0.3332]], "relaxed_in": "r²SCAN", "starting_structure": "a calculated one from the Alexandria database"}, "ground_state": {"method": "r²SCAN", "program": "our DFT code", "energy_above_hull_meV_per_atom": 0, "magnetic_order": "none"}, "notes_on_the_results": {"notes": ["Within 1.5 eV of the Fermi level the density of states, per eV and atom and averaged over about 0.1 eV, is highest (2.06) at the upper end of that range. Within 1.5 eV of the Fermi level it is lowest (0.36) at −0.90 eV."]}, "run_times": {"this_property": ["Our DFT code, r²SCAN single point with density of states (24 atoms, 5×5×5 k-mesh, 9×9×9 k-mesh for the density of states): 70 s on 16 vCPUs (AMD EPYC)."]}}